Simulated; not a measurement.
{"material": "amorphous As₂₀Ga₁₅Ge₉Te₅₆", "nominal_atomic_percent": {"As": 20.0, "Ga": 15.0, "Ge": 9.0, "Te": 56.0}, "how_its_cells_were_made": "A learned potential (a NEP) cooled 6 melts of about 100 atoms (starting temperature 1200 K) at 0.7 K/ps, under 0.3 GPa, and another, PET-MAD, annealed them. VASP, in r²SCAN+rVV10 without spin, then relaxed each glass's atoms and volume at 0 K. The melts were cooled under a load, which was chosen to bring six trial glasses near their measured densities. So fast a quench leaves more disorder than a real glass has, and the composition may really crystallise or unmix.", "cell": "Number 3 of 6. One cell's values scatter about the glass's.", "atoms_in_the_cell": {"As": 19, "Ga": 15, "Ge": 9, "Te": 55}, "structure": {"method": "A learned potential's quench, last relaxed in r²SCAN+rVV10 by our DFT code.", "cubic_cell_side_angstrom": 14.786, "positions_angstrom": {"As": [[9.99, 7.99, 8.91], [2.9, 11.0, 8.54], [1.77, 8.08, 4.16], [9.69, 0.38, 7.44], [11.73, 4.07, 12.75], [1.64, 4.31, 6.49], [11.62, 11.65, 5.08], [2.82, 6.43, 10.02], [4.57, 9.15, 8.06], [12.43, 3.9, 0.38], [10.69, 2.23, 8.7], [14.5, 13.6, 12.9], [11.38, 13.4, 8.2], [8.18, 8.57, 7.24], [3.05, 1.44, 1.41], [3.23, 13.96, 2.54], [13.2, 14.25, 6.73], [11.6, 2.85, 4.46], [4.61, 9.54, 5.56]], "Ga": [[13.28, 9.5, 2.39], [7.69, 7.06, 13.38], [2.54, 14.29, 10.1], [12.54, 13.23, 2.03], [3.16, 2.91, 10.48], [7.69, 2.24, 3.94], [0.17, 7.65, 7.95], [11.89, 7.6, 14.03], [6.17, 3.54, 12.95], [11.94, 7.57, 7.12], [4.55, 9.48, 14.69], [6.81, 5.87, 9.68], [4.02, 1.18, 6.56], [0.63, 5.51, 2.28], [11.52, 0.26, 12.12]], "Ge": [[5.53, 1.67, 1.55], [6.16, 10.87, 2.7], [3.78, 6.76, 12.28], [1.01, 13.35, 1.63], [2.45, 2.28, 3.66], [10.05, 9.75, 10.81], [0.62, 1.13, 13.57], [11.63, 12.88, 10.71], [11.31, 0.61, 5.56]], "Te": [[5.97, 7.3, 0.65], [2.43, 8.53, 13.55], [9.4, 5.8, 10.14], [6.06, 7.79, 11.4], [6.22, 0.16, 7.27], [13.58, 9.51, 14.64], [3.99, 4.69, 13.86], [0.24, 3.62, 4.33], [6.57, 1.16, 14.01], [1.2, 4.56, 10.77], [10.28, 14.57, 14.33], [10.36, 6.9, 5.13], [14.44, 11.76, 3.35], [13.39, 5.56, 7.93], [13.44, 2.14, 11.86], [13.61, 9.53, 6.77], [2.55, 11.13, 5.91], [5.8, 3.44, 10.26], [6.82, 12.69, 0.95], [1.25, 8.49, 10.15], [0.16, 4.53, 14.78], [6.18, 3.95, 2.61], [11.29, 6.09, 1.28], [14.04, 0.53, 1.55], [4.56, 12.88, 9.33], [2.33, 6.89, 6.49], [3.11, 0.94, 12.2], [6.58, 6.51, 7.15], [6.53, 11.34, 5.25], [10.82, 9.82, 3.4], [9.44, 1.14, 10.8], [14.04, 7.26, 3.7], [11.52, 12.11, 14.73], [3.02, 6.38, 2.61], [7.64, 2.51, 6.54], [10.22, 4.32, 6.2], [12.57, 10.41, 10.86], [9.06, 12.24, 10.7], [13.23, 1.44, 8.44], [2.19, 14.74, 4.9], [8.43, 4.62, 13.61], [3.65, 10.39, 2.19], [9.92, 2.27, 2.59], [9.94, 11.48, 7.09], [7.51, 8.63, 2.51], [1.72, 12.43, 14.13], [6.34, 0.04, 3.43], [2.16, 1.54, 8.36], [6.16, 11.13, 13.49], [0.37, 12.92, 10.48], [9.58, 8.92, 13.36], [4.08, 3.61, 5.31], [12.86, 6.3, 11.98], [6.8, 10.34, 8.7], [10.46, 13.69, 3.69]]}}, "density": {"method": "The volume that VASP's r²SCAN+rVV10 gave after the learned potential's quench.", "known_error": "It was about 4% under the measured density in 32 chalcogenide glasses and films.", "g_per_cm3": 5.21}, "thermal_conductivity": {"method": "Calculated by the harmonic theory of Allen and Feldman, in r²SCAN+rVV10 without spin, by our plane-wave PAW DFT code. That relaxed the cell's atoms again at its volume, to 0.003 eV/Å, and found its force constants by perturbation theory, at 420 eV and Γ. They were interpolated to 4×4×4 wavevectors. The long-ranged forces of the Born charges are left out in this cell, where the filled and empty levels at that k-point, which may be a defect's, lie within 0.5 eV, and the levels there are smeared by 0.05 eV. A mode's diffusivity sums its couplings to the others by the heat flux, and we gave that sum's delta function a Gaussian's standard deviation of 0.33 meV, which is four spacings of the lower half of the modes. The modes have Bose–Einstein statistics, and the structure is frozen at every temperature. Anharmonicity, the long free paths of sound waves, any electrons' heat and a film's interfaces are left out.", "known_error": "It usually reads low, and it failed its check on changes. For about 35 chalcogenide glasses and films at room temperature, it gave a median of about 0.75 of the measured value, and 0.6 to 1.15 for eight in ten. Most bulk selenides read about 0.7, as did Ge₂Sb₂Te₅, the best-measured film, while one laboratory's films and two Te-rich glasses mostly read high. It followed the changes among bulk Ge–Ga–Se glasses, but among like tellurides it did worse than assuming none. Other temperatures are unchecked, and many such glasses soften or crystallise below 600 K.", "at_300_k_w_per_m_k": 0.131, "along_x_y_and_z_at_300_k_w_per_m_k": [0.124, 0.138, 0.132], "by_temperature_w_per_m_k": {"100 K": 0.122, "150 K": 0.127, "200 K": 0.13, "250 K": 0.131, "300 K": 0.131, "400 K": 0.132, "500 K": 0.132, "600 K": 0.132}}, "run_times": ["r²SCAN+rVV10 relaxation, perturbation theory and Allen–Feldman sums in our DFT code (98 atoms): 3,580 s on 16 vCPUs (AMD EPYC)."]}